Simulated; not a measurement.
{"material": "amorphous SiO₂/largely crystalline HfO₂ with an oxide layer of Tl, at 10.9×10¹⁴ cations/cm²", "family": "thinner and thicker dipole layers between amorphous silica and largely crystalline hafnia", "design": {"dopant": "Tl", "codopant": null, "share": 50, "cations": 12}, "added_cations_1e14_per_cm2": {"Tl": 10.88}, "method": "Learned potentials made this structure. NEP89 quenched the two films, and PET-MAD relaxed them, and then, with every mass set to 25 u, melted the middle of the stack at 5000 K, held it at 3200 K for 4.5 ps, cooled it to 1400 K in 9 ps and then to 100 K, and relaxed it. r²SCAN at 500 eV (PAW, Γ point, dipole correction) then relaxed it for up to 12 steps, towards 0.12 eV/Å. Atoms tagged 0 stayed where the potentials put them, and those tagged 2 moved as one body. The undoped stacks' and crystalline oxides' values were calculated beforehand in the DFT code, with the same PAW files. A threshold shift is the vacuum step of a blank, which is the same stack with a layer of HfO₂, less this stack's. The blank's layer has as many cations as this one. What HSE06 adds to the blank is taken from a blank with eight. No cell was tested for whether bonds still join the silica to the hafnia.", "check_against_measurements": "At this dose the method failed its check. With La, Al and Y, mean shifts from the blank were 0.37 V off, where predicting no shift gives 0.29, though the three came out in the measured order. From the stack with no layer, which wasn't the check's zero, they were 0.20 V off. The measured values were interpolated or scaled from other doses, and the other elements and quantities are unchecked at this one. No measured shift was compared for Tl.", "limits": "There is no silicon channel, gate metal or fixed charge, and the layer was put at the interface by hand. The potentials have no explicit long-range electrostatics. PET-MAD's energies favour large dipoles more than r²SCAN's do, so it probably exaggerates differences between layers. The slab's free faces can set its gap. The melt's height is fixed by an assumed volume for each oxide, which the added thickness mostly repeats.", "note": "This is one small glass. Its step scatters from glass to glass by 0.6 to 1.2 V, depending on the layer, so only the mean of many is a prediction. A state's shares are as the DFT code divides it among the atoms, and another division would give other shares.", "zero_of_the_shifts": "The blank only adds HfO₂ to HfO₂, which should shift nothing, yet its vacuum step lies 0.41 ± 0.05 V from that of the stack with no layer, for an unknown cause. So the zero of these shifts is unsure by about that much, and those from the blank were mostly more negative than the measured ones.", "threshold_shift_of_all_cells_V": {"mean": -1.462, "standard_error": 0.076, "cells": 119, "mean_from_the_stack_with_no_layer": -1.042}, "r2SCAN": {"vacuum_step_hafnia_less_silica_eV": -0.838, "slab_gap_eV": 2.798, "highest_filled_state_shares": {"O": 0.68, "Si": 0.0, "Hf": 0.04, "Tl": 0.27}, "lowest_empty_state_shares": {"O": 0.25, "Si": 0.02, "Hf": 0.01, "Tl": 0.71}, "threshold_shift_V": -1.413, "largest_force_left_eV_per_angstrom": 0.623, "dopants": {"Tl": {"effective_coordination_number": 2.83, "oxygen_bond_angstrom": 2.529, "share_of_its_oxygens_on_Si": 0.35, "share_of_its_oxygens_on_Hf": 0.69}}, "Si_O_Si_bridges": 45, "oxygens_on_one_Si": 6, "O_O_bonds": 0}, "structure_from_the_learned_potentials": {"cell_angstrom": [10.5, 10.5, 30.0], "elements": "O O O O O Si Si Si Si O Si Si O O O O O O O O Si Si O O Si Si O O O O Si O O Si Si O O Si O O Si Si Si Si O Si O O O O O O Si Si O O O Si O O O O O Si O O O O O Si O O Hf O Hf Hf Hf Hf O O O O O O O O O O O Hf O O O O O O O O O O O O O O Hf Hf Hf O O O O O Hf Hf Hf O O O O O Hf Hf Hf Hf Hf Hf O Hf O Hf Hf O O O O O Hf Hf O O Hf O O O Tl Tl Tl O Tl O O Tl Tl Tl Tl Tl Tl O O Tl O Tl", "tags": "011010011110010011100101011000111100001111111011100001110000000000111001221111211121211221222121121212211212212121211212122122221122111121222112111111111111111111", "positions_angstrom": [[1.5, 6.109, 8.431], [0.037, 2.056, 11.317], [9.255, 10.38, 12.267], [9.453, 1.032, 5.104], [6.022, 8.191, 13.853], [4.208, 8.184, 6.109], [9.647, 2.476, 5.899], [6.682, 7.184, 12.794], [8.676, 5.878, 13.27], [3.423, 9.528, 10.205], [7.078, 4.11, 9.325], [3.072, 6.487, 8.298], [7.533, 4.379, 7.8], [9.632, 5.165, 12.15], [8.498, 3.562, 5.485], [2.8, 2.696, 7.423], [2.182, 1.858, 9.658], [0.657, 4.174, 10.144], [2.05, 8.155, 11.968], [9.347, 2.106, 7.462], [7.524, 4.675, 6.214], [9.785, 4.951, 10.531], [7.769, 8.031, 7.543], [4.21, 5.099, 11.75], [6.704, 9.218, 7.572], [0.303, 7.105, 8.752], [6.06, 5.281, 9.794], [3.265, 4.152, 5.339], [8.193, 6.123, 5.829], [9.105, 8.671, 5.303], [1.339, 2.799, 10.699], [4.728, 2.525, 11.801], [9.243, 0.494, 9.609], [6.097, 1.954, 11.113], [9.963, 10.041, 5.615], [0.976, 9.902, 5.096], [5.645, 8.907, 6.388], [2.952, 1.328, 8.288], [5.66, 0.374, 10.854], [2.268, 3.253, 11.961], [4.94, 6.039, 10.664], [1.894, 9.005, 10.624], [10.041, 0.521, 11.042], [3.792, 3.676, 12.408], [9.807, 6.409, 9.818], [2.338, 2.895, 5.866], [7.322, 2.129, 12.083], [3.769, 6.664, 9.753], [5.729, 7.218, 11.493], [3.351, 7.867, 7.462], [0.69, 3.065, 5.734], [9.98, 10.101, 7.238], [4.397, 5.188, 5.977], [4.836, 10.142, 9.663], [5.828, 9.086, 8.952], [3.821, 3.831, 14.012], [5.934, 4.643, 5.774], [2.359, 10.478, 5.711], [3.961, 5.355, 7.545], [3.424, 9.337, 5.289], [2.252, 0.192, 7.343], [2.692, 1.472, 5.116], [4.458, 0.77, 8.551], [8.807, 7.499, 6.436], [10.143, 7.243, 7.299], [4.354, 6.725, 5.362], [8.329, 7.43, 12.698], [8.467, 4.151, 10.129], [6.36, 2.696, 9.661], [9.003, 0.622, 8.019], [7.481, 0.161, 7.589], [1.006, 10.309, 10.967], [3.945, 5.021, 24.475], [5.095, 3.27, 24.9], [2.826, 8.525, 20.536], [5.49, 1.541, 20.748], [5.085, 6.717, 18.534], [6.162, 8.695, 15.807], [10.345, 3.28, 24.904], [4.072, 6.946, 20.693], [9.333, 6.57, 20.795], [1.017, 3.179, 21.276], [2.653, 3.278, 24.851], [7.916, 9.179, 16.379], [5.416, 5.022, 23.086], [9.066, 4.081, 20.02], [3.75, 5.496, 17.576], [5.415, 8.523, 23.084], [10.342, 10.279, 24.899], [2.067, 4.455, 17.924], [7.9, 10.278, 24.85], [7.942, 8.527, 22.892], [5.416, 1.525, 23.081], [1.56, 4.095, 16.017], [2.65, 10.275, 24.847], [1.225, 10.173, 21.229], [3.916, 10.445, 20.577], [2.694, 1.53, 22.892], [1.712, 2.693, 18.71], [2.693, 8.529, 22.887], [2.604, 0.402, 18.498], [5.092, 10.274, 24.896], [5.09, 6.772, 24.899], [0.378, 5.34, 18.503], [10.325, 8.364, 20.829], [1.281, 10.28, 23.374], [2.224, 1.531, 20.255], [7.944, 5.026, 22.894], [10.341, 6.776, 24.9], [5.968, 8.8, 18.897], [7.898, 6.78, 24.85], [5.75, 6.989, 16.616], [6.534, 3.274, 23.374], [7.461, 5.19, 20.5], [1.284, 3.28, 23.376], [6.581, 10.332, 21.263], [6.625, 6.826, 21.38], [7.945, 1.529, 22.893], [2.387, 4.985, 19.963], [7.902, 3.277, 24.851], [3.967, 4.917, 21.015], [3.943, 8.523, 24.472], [9.193, 8.527, 24.478], [0.337, 5.062, 20.518], [6.53, 6.774, 23.375], [9.196, 5.026, 24.478], [2.649, 6.779, 24.843], [3.948, 1.524, 24.475], [1.317, 6.92, 21.336], [4.46, 10.208, 18.353], [6.532, 10.275, 23.374], [0.165, 8.529, 23.088], [5.75, 1.224, 18.841], [3.829, 2.736, 20.704], [6.56, 3.232, 21.257], [6.989, 5.61, 13.292], [9.197, 1.529, 24.479], [7.113, 8.546, 20.451], [0.166, 1.532, 23.088], [2.694, 5.024, 22.89], [1.279, 6.778, 23.371], [1.099, 8.392, 19.369], [4.846, 10.028, 16.398], [0.164, 5.028, 23.086], [3.707, 9.569, 13.081], [5.877, 4.486, 15.51], [9.09, 7.319, 17.401], [8.84, 9.197, 19.802], [7.663, 0.733, 13.766], [1.05, 8.387, 9.376], [3.588, 8.303, 18.591], [2.759, 2.012, 15.45], [10.371, 3.362, 14.208], [0.042, 8.763, 13.55], [2.589, 5.952, 14.817], [1.568, 9.04, 17.133], [8.178, 0.61, 17.688], [9.334, 5.588, 14.673], [7.246, 6.517, 18.949], [9.249, 1.643, 20.748], [5.466, 4.965, 19.7], [9.152, 4.087, 17.397]]}, "structure_after_r2SCAN": {"cell_angstrom": [10.5, 10.5, 30.0], "elements": "O O O O O Si Si Si Si O Si Si O O O O O O O O Si Si O O Si Si O O O O Si O O Si Si O O Si O O Si Si Si Si O Si O O O O O O Si Si O O O Si O O O O O Si O O O O O Si O O Hf O Hf Hf Hf Hf O O O O O O O O O O O Hf O O O O O O O O O O O O O O Hf Hf Hf O O O O O Hf Hf Hf O O O O O Hf Hf Hf Hf Hf Hf O Hf O Hf Hf O O O O O Hf Hf O O Hf O O O Tl Tl Tl O Tl O O Tl Tl Tl Tl Tl Tl O O Tl O Tl", "tags": "011010011110010011100101011000111100001111111011100001110000000000111001221111211121211221222121121212211212212121211212122122221122111121222112111111111111111111", "positions_angstrom": [[1.5, 6.109, 8.431], [0.001, 2.003, 11.321], [9.23, 10.261, 12.195], [9.453, 1.032, 5.104], [5.834, 7.291, 14.021], [4.208, 8.184, 6.109], [9.647, 2.476, 5.899], [6.682, 6.718, 12.801], [8.737, 5.558, 13.248], [3.44, 9.503, 10.215], [7.124, 4.059, 9.33], [3.072, 6.487, 8.298], [7.533, 4.379, 7.8], [9.848, 5.121, 12.146], [8.498, 3.562, 5.485], [2.8, 2.696, 7.423], [2.124, 1.798, 9.629], [0.612, 4.096, 10.022], [1.997, 8.026, 11.866], [9.347, 2.106, 7.462], [7.524, 4.675, 6.214], [9.854, 4.989, 10.524], [7.769, 8.031, 7.543], [4.14, 5.097, 11.794], [6.704, 9.218, 7.572], [0.331, 7.145, 8.74], [5.919, 5.047, 9.763], [3.265, 4.152, 5.339], [8.193, 6.123, 5.829], [9.105, 8.671, 5.303], [1.28, 2.752, 10.654], [4.608, 2.595, 11.276], [9.263, 0.464, 9.595], [6.07, 1.91, 11.087], [9.963, 10.041, 5.615], [0.976, 9.902, 5.096], [5.645, 8.907, 6.388], [2.952, 1.328, 8.288], [5.698, 0.316, 10.842], [2.207, 3.228, 11.903], [4.915, 5.932, 10.646], [1.908, 8.988, 10.6], [10.051, 0.46, 11.028], [3.768, 3.577, 12.234], [9.891, 6.47, 9.864], [2.338, 2.895, 5.866], [6.962, 2.044, 12.394], [3.789, 6.645, 9.747], [5.837, 7.03, 11.457], [3.351, 7.867, 7.462], [0.69, 3.065, 5.734], [9.98, 10.101, 7.238], [4.397, 5.188, 5.977], [4.834, 10.122, 9.654], [5.824, 9.068, 8.942], [4.009, 3.396, 13.809], [5.934, 4.643, 5.774], [2.359, 10.478, 5.711], [3.961, 5.355, 7.545], [3.424, 9.337, 5.289], [2.252, 0.192, 7.343], [2.692, 1.472, 5.116], [4.458, 0.77, 8.551], [8.807, 7.499, 6.436], [10.143, 7.243, 7.299], [4.354, 6.725, 5.362], [8.285, 7.153, 12.911], [8.449, 4.328, 10.181], [6.685, 2.542, 9.691], [9.003, 0.622, 8.019], [7.481, 0.161, 7.589], [1.027, 10.277, 11.008], [3.785, 3.695, 24.47], [4.935, 1.944, 24.895], [2.623, 7.218, 20.501], [5.309, 0.216, 20.753], [4.898, 5.42, 18.541], [5.961, 7.495, 16.012], [10.185, 1.953, 24.899], [3.889, 5.64, 20.654], [9.166, 5.233, 20.786], [0.83, 1.85, 21.263], [2.493, 1.951, 24.846], [7.743, 8.062, 16.448], [5.255, 3.695, 23.081], [8.872, 2.772, 19.992], [3.559, 4.219, 17.613], [5.254, 7.196, 23.079], [10.181, 8.952, 24.894], [1.896, 3.123, 17.906], [7.74, 8.951, 24.844], [7.782, 7.2, 22.887], [5.256, 0.198, 23.076], [1.552, 3.013, 15.919], [2.49, 8.948, 24.842], [1.046, 8.834, 21.23], [3.724, 9.173, 20.578], [2.534, 0.203, 22.887], [1.543, 1.376, 18.697], [2.532, 7.202, 22.882], [2.325, -0.953, 18.574], [4.932, 8.947, 24.892], [4.93, 5.445, 24.894], [0.207, 4.002, 18.47], [10.128, 7.041, 20.837], [1.12, 8.953, 23.369], [2.035, 0.242, 20.293], [7.783, 3.699, 22.889], [10.181, 5.449, 24.895], [5.804, 7.568, 18.735], [7.738, 5.454, 24.845], [5.546, 5.716, 16.623], [6.374, 1.947, 23.369], [7.27, 3.895, 20.523], [1.124, 1.954, 23.371], [6.376, 8.987, 21.237], [6.454, 5.542, 21.388], [7.785, 0.202, 22.888], [2.212, 3.664, 19.952], [7.742, 1.951, 24.846], [3.789, 3.601, 21.012], [3.783, 7.196, 24.467], [9.033, 7.2, 24.472], [0.173, 3.751, 20.486], [6.37, 5.447, 23.37], [9.036, 3.699, 24.473], [2.489, 5.452, 24.838], [3.788, 0.197, 24.47], [1.148, 5.597, 21.325], [4.207, 8.951, 18.345], [6.371, 8.948, 23.369], [0.004, 7.202, 23.082], [5.539, -0.066, 18.837], [3.653, 1.437, 20.725], [6.394, 1.906, 21.254], [7.116, 5.137, 12.964], [9.037, 0.202, 24.474], [6.909, 7.221, 20.343], [0.006, 0.206, 23.083], [2.534, 3.697, 22.885], [1.118, 5.451, 23.366], [0.888, 7.05, 19.358], [4.564, 8.816, 16.39], [0.004, 3.701, 23.08], [3.868, 8.964, 13.131], [6.358, 3.299, 14.648], [8.857, 5.985, 17.222], [8.657, 7.877, 19.808], [7.346, -0.025, 13.496], [1.085, 8.451, 9.295], [3.41, 7.032, 18.598], [2.794, 1.407, 14.758], [10.134, 2.832, 14.308], [0.099, 8.571, 13.449], [2.914, 5.205, 15.345], [1.115, 7.988, 17.208], [7.935, -0.51, 17.679], [9.207, 5.091, 14.669], [7.037, 5.297, 19.004], [9.062, 0.33, 20.742], [5.297, 3.655, 19.704], [8.869, 2.753, 17.54]]}, "run_times": ["melt and quench of 2 cells with the learned potential PET-MAD, 64 runs (162 atoms): 2,665 to 5,609 s each on 4 vCPUs (AMD EPYC, Intel Xeon).", "r²SCAN relaxation, 119 runs (162 atoms): 107 to 829 s each on 16 vCPUs (AMD EPYC, Intel Xeon).", "HSE06 single point, 4 runs (162 atoms): 426 to 900 s each on 16 vCPUs (AMD EPYC, Intel Xeon)."]}